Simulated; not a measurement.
{"material": "amorphous SiO₂/largely crystalline HfO₂ with an oxide layer of 50% Lu and 50% Sc", "family": "dipole layers between amorphous silica and largely crystalline hafnia", "design": {"dopant": "Sc", "codopant": "Lu", "share": 50}, "added_cations_1e14_per_cm2": {"Lu": 3.63, "Sc": 3.63}, "method": "Learned potentials made this structure. NEP89 quenched the two films, and PET-MAD relaxed them, and then, with every mass set to 25 u, melted the middle of the stack at 5000 K, held it at 3200 K for 4.5 ps, cooled it to 1400 K in 9 ps and then to 100 K, and relaxed it. r²SCAN at 500 eV (PAW, Γ point, dipole correction) then relaxed it for up to 12 steps, towards 0.12 eV/Å. Atoms tagged 0 stayed where the potentials put them, and those tagged 2 moved as one body. The undoped stacks' and crystalline oxides' values were calculated beforehand in the DFT code, with the same PAW files. A threshold shift is the vacuum step of a blank, which is the same stack with a layer of HfO₂, less this stack's.", "check_against_measurements": "This method missed its check: for six elements, differences between mean shifts were 0.32 V off, where 0.25 was allowed and predicting no change gives 0.44. That supports a large change's direction, and not its size. The other quantities are unchecked. No measured shift was compared for Lu. Measured with Sc alone, in other stacks: −0.05 V for a whole film of its oxide, with fixed charge taken out (Adachi et al., ECS Transactions 11(4), 157, 2007).", "limits": "There is no silicon channel, gate metal or fixed charge, and the layer was put at the interface by hand. The potentials have no explicit long-range electrostatics. PET-MAD's energies favour large dipoles more than r²SCAN's do, so it probably exaggerates differences between layers. The slab's free faces can set its gap. The melt's height is fixed by an assumed volume for each oxide, which the added thickness mostly repeats.", "note": "This is one small glass. Its step scatters from glass to glass by 0.6 to 1.2 V, depending on the layer, so only the mean of many is a prediction. A state's shares are as the DFT code divides it among the atoms, and another division would give other shares.", "zero_of_the_shifts": "The blank only adds HfO₂ to HfO₂, which should shift nothing, yet its vacuum step lies 0.26 ± 0.05 V from that of the stack with no layer, for an unknown cause. So the zero of these shifts is unsure by about that much, and those from the blank were mostly more negative than the measured ones. This layer's mean shift is negative from the blank and positive from the stack with no layer, so the calculation doesn't show which way it moves a threshold.", "threshold_shift_of_all_cells_V": {"mean": -0.151, "standard_error": 0.079, "cells": 128, "mean_from_the_stack_with_no_layer": 0.113}, "r2SCAN": {"vacuum_step_hafnia_less_silica_eV": -2.079, "slab_gap_eV": 3.754, "highest_filled_state_shares": {"Si": 0.04, "O": 0.95, "Hf": 0.0, "Sc": 0.01, "Lu": 0.0}, "lowest_empty_state_shares": {"Si": 0.0, "O": 0.39, "Hf": 0.6, "Sc": 0.0, "Lu": 0.0}, "threshold_shift_V": 0.552, "largest_force_left_eV_per_angstrom": 0.067, "dopants": {"Lu": {"effective_coordination_number": 5.39, "oxygen_bond_angstrom": 2.23, "share_of_its_oxygens_on_Si": 0.47, "share_of_its_oxygens_on_Hf": 0.68}, "Sc": {"effective_coordination_number": 4.67, "oxygen_bond_angstrom": 2.065, "share_of_its_oxygens_on_Si": 0.58, "share_of_its_oxygens_on_Hf": 0.47}}, "Si_O_Si_bridges": 39, "oxygens_on_one_Si": 18, "O_O_bonds": 0}, "structure_from_the_learned_potentials": {"cell_angstrom": [10.5, 10.5, 29.0], "elements": "Si Si O O Si O Si O Si Si O O O O O O Si O O Si O O Si O O O O O Si O O O O Si O O Si Si O O Si O Si Si O O Si Si O O O O O O Si O O O O O O O Si O O Si O Si Si O O Si O O O Hf Hf O Hf Hf O Hf Hf O O O O O O Hf O O O O O O O O O Hf Hf O O O Hf Hf O O O Hf O O O O Hf O Hf O O Hf Hf O Hf Hf Hf Hf O O O O O Hf O Hf O O O O O Hf O O O Hf O O Sc Lu Sc O O O O Sc O O O O Lu Lu Sc O Lu O", "tags": "10101111000111100010000110110000000110011110001110101001110001100001000111221222111212212211122122212112111212222121112212112121112222112121112211111111111111111111", "positions_angstrom": [[0.208, 5.077, 10.985], [3.743, 7.962, 6.238], [8.546, 0.976, 11.285], [6.683, 7.696, 8.133], [9.871, 5.887, 13.794], [1.316, 8.017, 9.474], [8.162, 9.957, 11.069], [2.724, 5.647, 9.258], [7.82, 4.75, 7.291], [2.595, 2.684, 7.568], [5.491, 1.182, 6.405], [8.282, 2.396, 14.017], [4.138, 5.637, 12.338], [2.502, 1.166, 14.68], [6.789, 9.774, 10.142], [7.615, 5.301, 8.81], [2.109, 6.927, 8.548], [10.08, 1.79, 8.404], [9.374, 8.94, 10.61], [6.416, 6.373, 9.018], [4.412, 10.348, 8.367], [3.906, 3.559, 7.887], [4.159, 0.345, 6.83], [0.826, 6.034, 14.566], [5.282, 7.907, 12.644], [9.396, 4.462, 7.128], [3.227, 3.124, 12.757], [4.769, 0.403, 11.017], [6.806, 7.455, 6.522], [1.114, 6.364, 7.416], [6.284, 1.548, 8.901], [2.072, 2.208, 9.004], [2.573, 7.153, 5.386], [4.028, 4.717, 9.008], [5.128, 5.672, 8.355], [0.012, 3.831, 9.975], [10.178, 7.921, 9.624], [6.64, 1.864, 7.336], [7.368, 5.939, 6.266], [1.757, 4.99, 11.526], [7.096, 2.37, 17.914], [9.856, 5.03, 12.383], [8.637, 1.768, 15.466], [9.496, 8.738, 6.594], [3.752, 9.564, 5.938], [1.523, 3.654, 6.894], [2.314, 2.683, 14.022], [0.554, 2.294, 9.638], [4.146, 3.994, 10.448], [0.493, 5.216, 5.198], [6.54, 5.801, 13.284], [6.892, 3.44, 7.058], [6.497, 5.658, 16.012], [9.544, 8.254, 8.155], [1.056, 6.641, 5.824], [10.117, 6.396, 10.215], [7.665, 9.497, 12.631], [0.61, 1.574, 11.054], [3.296, 7.754, 7.803], [2.926, 1.389, 6.677], [8.011, 1.134, 6.938], [5.296, 3.539, 14.948], [3.254, 4.408, 11.757], [10.473, 7.84, 5.641], [5.292, 7.533, 5.906], [9.605, 1.288, 6.91], [10.063, 10.273, 6.528], [5.505, 0.278, 9.591], [0.107, 3.94, 6.19], [7.954, 8.522, 6.051], [10.096, 2.412, 5.802], [5.559, 6.393, 12.123], [2.261, 5.54, 16.837], [7.598, 8.337, 15.696], [1.815, 4.074, 21.985], [8.534, 0.573, 23.367], [8.934, 9.108, 14.356], [4.533, 7.579, 21.791], [3.288, 0.575, 23.376], [5.948, 2.325, 22.266], [3.142, 0.467, 19.085], [9.881, 7.598, 19.548], [1.852, 5.376, 18.748], [9.785, 4.077, 21.78], [10.246, 2.323, 19.947], [9.784, 0.576, 21.784], [4.584, 2.328, 23.743], [0.561, 9.4, 20.111], [4.533, 0.579, 21.788], [0.701, 5.825, 22.266], [0.109, 4.334, 17.986], [8.621, 6.108, 18.993], [8.691, 9.107, 18.968], [9.782, 7.576, 21.781], [1.814, 7.577, 21.986], [4.958, 4.83, 17.853], [9.832, 2.328, 23.74], [7.392, 9.326, 23.79], [7.391, 5.821, 23.795], [5.034, 0.592, 19.369], [5.948, 9.325, 22.268], [2.498, 9.743, 16.452], [3.959, 6.757, 15.308], [2.141, 2.325, 23.802], [6.841, 5.724, 18.007], [9.694, 0.458, 19.438], [2.703, 3.61, 19.053], [2.142, 9.326, 23.801], [7.61, 3.724, 18.725], [3.286, 7.575, 23.378], [7.063, 0.575, 21.975], [4.534, 4.083, 21.791], [1.813, 0.575, 21.988], [10.172, 2.043, 15.996], [0.701, 2.325, 22.27], [5.567, 2.381, 20.223], [4.225, 4.85, 15.953], [6.258, 7.579, 18.143], [9.833, 9.321, 23.741], [8.537, 7.572, 23.367], [9.497, 4.176, 19.588], [7.39, 2.323, 23.789], [1.981, 9.491, 18.481], [4.815, 7.503, 19.652], [0.7, 9.324, 22.269], [0.792, 0.269, 15.655], [7.064, 4.075, 21.976], [3.398, 8.136, 18.499], [5.508, 2.086, 17.775], [0.374, 0.214, 17.814], [7.06, 7.573, 21.983], [3.286, 4.075, 23.377], [9.832, 5.822, 23.738], [8.536, 4.072, 23.365], [0.383, 5.744, 20.181], [7.665, 2.72, 16.414], [4.583, 5.826, 23.752], [7.862, 1.068, 18.57], [2.14, 5.826, 23.797], [4.471, 4.082, 19.694], [3.393, 5.928, 19.918], [5.928, 5.73, 20.064], [4.585, 9.328, 23.747], [5.946, 5.823, 22.274], [0.825, 7.544, 18.154], [2.645, 3.623, 15.332], [9.87, 1.77, 12.564], [5.868, 7.512, 14.762], [7.318, 9.4, 17.398], [10.181, 0.244, 13.882], [6.136, 6.512, 10.61], [9.266, 7.346, 13.542], [0.193, 8.854, 15.477], [7.104, 4.219, 14.574], [5.191, 9.846, 14.478], [9.101, 4.944, 14.895], [5.495, 10.124, 17.532], [0.753, 2.957, 13.77], [1.898, 7.404, 15.854], [4.327, 0.479, 15.947], [5.586, 9.859, 12.5], [5.657, 9.327, 20.174], [0.512, 4.152, 15.808], [8.301, 0.21, 15.811]]}, "structure_after_r2SCAN": {"cell_angstrom": [10.5, 10.5, 29.0], "elements": "Si Si O O Si O Si O Si Si O O O O O O Si O O Si O O Si O O O O O Si O O O O Si O O Si Si O O Si O Si Si O O Si Si O O O O O O Si O O O O O O O Si O O Si O Si Si O O Si O O O Hf Hf O Hf Hf O Hf Hf O O O O O O Hf O O O O O O O O O Hf Hf O O O Hf Hf O O O Hf O O O O Hf O Hf O O Hf Hf O Hf Hf Hf Hf O O O O O Hf O Hf O O O O O Hf O O O Hf O O Sc Lu Sc O O O O Sc O O O O Lu Lu Sc O Lu O", "tags": "10101111000111100010000110110000000110011110001110101001110001100001000111221222111212212211122122212112111212222121112212112121112222112121112211111111111111111111", "positions_angstrom": [[0.134, 5.059, 10.925], [3.743, 7.962, 6.238], [8.471, 0.964, 11.088], [6.683, 7.696, 8.133], [9.693, 5.94, 13.645], [1.306, 8.006, 9.488], [8.091, 9.936, 10.98], [2.727, 5.649, 9.259], [7.82, 4.75, 7.291], [2.595, 2.684, 7.568], [5.491, 1.182, 6.405], [8.097, 2.443, 13.81], [4.029, 5.696, 12.244], [2.329, 1.193, 14.475], [6.679, 9.736, 10.116], [7.615, 5.301, 8.81], [2.109, 6.927, 8.548], [10.08, 1.79, 8.404], [9.305, 8.895, 10.591], [6.416, 6.373, 9.018], [4.412, 10.348, 8.367], [3.906, 3.559, 7.887], [4.159, 0.345, 6.83], [0.653, 6.098, 14.392], [5.147, 7.973, 12.537], [9.396, 4.462, 7.128], [3.119, 3.147, 12.647], [4.725, 0.527, 10.974], [6.806, 7.455, 6.522], [1.114, 6.364, 7.416], [6.284, 1.548, 8.901], [2.072, 2.208, 9.004], [2.573, 7.153, 5.386], [4.028, 4.717, 9.008], [5.128, 5.672, 8.355], [-0.039, 3.767, 9.981], [10.163, 7.908, 9.609], [6.64, 1.864, 7.336], [7.368, 5.939, 6.266], [1.672, 5.015, 11.476], [6.85, 2.433, 17.675], [9.714, 5.04, 12.271], [8.444, 1.819, 15.26], [9.496, 8.738, 6.594], [3.752, 9.564, 5.938], [1.523, 3.654, 6.894], [2.146, 2.713, 13.853], [0.558, 2.256, 9.629], [4.135, 3.983, 10.435], [0.493, 5.216, 5.198], [6.418, 5.882, 13.205], [6.892, 3.44, 7.058], [6.291, 5.697, 15.833], [9.544, 8.254, 8.155], [1.056, 6.641, 5.824], [10.081, 6.364, 10.124], [7.566, 9.556, 12.541], [0.599, 1.499, 11.022], [3.296, 7.754, 7.803], [2.926, 1.389, 6.677], [8.011, 1.134, 6.938], [5.113, 3.584, 14.746], [3.175, 4.445, 11.676], [10.473, 7.84, 5.641], [5.292, 7.533, 5.906], [9.605, 1.288, 6.91], [10.063, 10.273, 6.528], [5.469, 0.305, 9.568], [0.107, 3.94, 6.19], [7.954, 8.522, 6.051], [10.096, 2.412, 5.802], [5.447, 6.459, 12.046], [2.06, 5.589, 16.621], [7.462, 8.354, 15.566], [1.524, 4.155, 21.73], [8.244, 0.654, 23.112], [8.784, 9.133, 14.228], [4.242, 7.659, 21.536], [2.997, 0.656, 23.121], [5.658, 2.405, 22.011], [2.899, 0.523, 18.886], [9.637, 7.671, 19.291], [1.601, 5.465, 18.516], [9.495, 4.158, 21.526], [10.004, 2.397, 19.708], [9.494, 0.657, 21.529], [4.293, 2.409, 23.488], [0.313, 9.474, 19.863], [4.243, 0.66, 21.534], [0.411, 5.906, 22.011], [-0.129, 4.404, 17.762], [8.382, 6.182, 18.746], [8.453, 9.184, 18.735], [9.492, 7.657, 21.526], [1.523, 7.658, 21.731], [4.732, 4.867, 17.627], [9.541, 2.408, 23.486], [7.101, 9.407, 23.535], [7.1, 5.902, 23.54], [4.791, 0.655, 19.133], [5.658, 9.406, 22.013], [2.31, 9.828, 16.255], [3.774, 6.817, 15.132], [1.85, 2.406, 23.547], [6.602, 5.792, 17.805], [9.457, 0.534, 19.18], [2.436, 3.681, 18.803], [1.852, 9.406, 23.546], [7.358, 3.782, 18.495], [2.996, 7.656, 23.123], [6.773, 0.656, 21.72], [4.243, 4.163, 21.536], [1.523, 0.656, 21.733], [9.966, 2.11, 15.802], [0.41, 2.406, 22.015], [5.301, 2.459, 19.96], [4.027, 4.895, 15.733], [5.998, 7.645, 17.897], [9.542, 9.402, 23.486], [8.247, 7.652, 23.112], [9.244, 4.248, 19.336], [7.1, 2.403, 23.534], [1.753, 9.572, 18.245], [4.553, 7.582, 19.387], [0.409, 9.405, 22.014], [0.611, 0.352, 15.445], [6.773, 4.156, 21.721], [3.125, 8.166, 18.225], [5.266, 2.132, 17.502], [0.149, 0.28, 17.581], [6.77, 7.654, 21.728], [2.996, 4.156, 23.122], [9.542, 5.903, 23.483], [8.246, 4.153, 23.11], [0.119, 5.82, 19.94], [7.453, 2.772, 16.19], [4.293, 5.907, 23.498], [7.607, 1.133, 18.345], [1.85, 5.906, 23.542], [4.191, 4.156, 19.45], [3.136, 5.995, 19.684], [5.663, 5.816, 19.825], [4.295, 9.408, 23.492], [5.656, 5.904, 22.019], [0.582, 7.598, 17.912], [2.464, 3.63, 15.179], [9.719, 1.824, 12.386], [5.692, 7.576, 14.66], [7.087, 9.471, 17.196], [9.986, 0.308, 13.719], [6.121, 6.547, 10.588], [9.086, 7.388, 13.367], [0.04, 8.922, 15.292], [6.932, 4.253, 14.405], [5.101, 9.907, 14.372], [8.929, 4.999, 14.749], [5.248, 10.171, 17.337], [0.593, 2.996, 13.595], [1.722, 7.483, 15.68], [4.164, 0.593, 15.744], [5.508, 9.921, 12.394], [5.395, 9.392, 19.932], [0.336, 4.205, 15.621], [8.097, 0.27, 15.617]]}, "run_times": ["melt and quench of 2 cells with the learned potential PET-MAD, 64 runs (164 atoms): 2,068 to 5,318 s each on 4 vCPUs (AMD EPYC, Intel Xeon).", "r²SCAN relaxation, 128 runs (164 atoms): 130 to 958 s each on 16 vCPUs (AMD EPYC, Intel Xeon).", "HSE06 single point, 4 runs (164 atoms): 495 to 709 s each on 16 vCPUs (AMD EPYC)."]}